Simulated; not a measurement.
{"formula": "BaMnCl6", "space_group": "C2/c", "property": "Bader charges", "method": {"name": "r²SCAN+U+rVV10 (U = 1.7 eV on Mn), with Bader's analysis of the density", "program": "our DFT code", "known_error": "In our tests on over 100 crystals, our DFT code's and VASP's mean charges of an element differed by 0.01 e in the median, and by about 0.3 e at most, in perchlorates, where our DFT code's match a calculation with all the electrons."}, "notes": ["A Bader charge is not an oxidation state: in a salt it's usually smaller, and in an alloy it also counts how the atoms share the space.", "Our own script averages the atoms' charges, and gives any maximum of the density on a bond between two like atoms of a non-metal or metalloid to those atoms.", "The remaining notes are on the crystal's structure and ground state.", "In our tests on five chlorides and bromides, the gap in r²SCAN with a U was up to 1.5 eV too narrow.", "r²SCAN+U+rVV10 can choose the wrong magnetic order, or give one to a crystal that really has none."], "caution": "The crystal's structure or ground state is in some doubt; see the notes after the results.", "values": {"mean_charges_e": {"Ba": 1.63, "Mn": 1.66, "Cl": -0.55}, "mean_basin_volumes_Å3": {"Ba": 25.2, "Mn": 8.3, "Cl": 28.8}}, "structure": {"cell": {"a": 9.534, "b": 8.652, "c": 10.222, "beta": 91.07}, "sites": [["Ba", "4e", 0, 0.5253, 0.25], ["Mn", "4c", 0.25, 0.25, 0], ["Cl", "8f", 0.0215, 0.1967, 0.9499], ["Cl", "8f", 0.2042, 0.2288, 0.2197], ["Cl", "8f", 0.2, 0.5095, 0.0031]], "relaxed_in": "r²SCAN+U+rVV10 (U = 1.7 eV on Mn)", "starting_structure": "a calculated one from the Alexandria database"}, "ground_state": {"method": "r²SCAN+U+rVV10", "program": "our DFT code", "energy_above_hull_meV_per_atom": 0, "magnetic_order": "ferromagnetic", "kind_of_order_is_decided_in_this_method": false}, "notes_on_the_results": {"notes": ["The basins leave out 2% of the cell, where the density is under 0.001 electrons per bohr³.", "The remaining notes are on the crystal's structure and ground state.", "The magnetic order is undecided, since the lowest states are too close to rank with confidence.", "The gap depends on the order: in r²SCAN+U+rVV10 and on the same k-points, another state, with opposed spins and no net moment, has a gap that is 0.08 eV wider."]}, "run_times": {"this_property": ["Our DFT code, r²SCAN+U+rVV10 single point with Bader charges (16 atoms, 100 k-points, spin-polarised): 45 s on 16 vCPUs (Intel Xeon)."]}}